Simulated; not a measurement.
{"formula": "TiNbFe2", "space_group": "P4/mmm", "property": "Bader charges", "method": {"name": "r²SCAN, with Bader's analysis of the density", "program": "our DFT code", "known_error": "In our tests on over 100 crystals, our DFT code's and VASP's mean charges of an element differed by 0.01 e in the median, and by about 0.3 e at most, in perchlorates, where our DFT code's match a calculation with all the electrons."}, "notes": ["A Bader charge is not an oxidation state: in a salt it's usually smaller, and in an alloy it also counts how the atoms share the space.", "Our own script averages the atoms' charges, and gives any maximum of the density on a bond between two like atoms of a non-metal or metalloid to those atoms.", "Electrons between the atoms, as in an electride, count as an atom's unless the density has a maximum there.", "The remaining notes are on the crystal's structure and ground state.", "r²SCAN puts the magnetic metals Cr, Fe and Co too low in energy beside many of their compounds, so one that has been made can seem unstable, most of all where that element is among its competing phases.", "r²SCAN can give a metal moments that are too large, or that the real one lacks, and can choose the wrong order."], "caution": "The crystal's structure or ground state is in some doubt; see the notes after the results.", "values": {"mean_charges_e": {"Ti": 1.25, "Nb": 0.73, "Fe": -0.99}, "mean_basin_volumes_Å3": {"Ti": 10.2, "Nb": 14.7, "Fe": 15.7}}, "structure": {"cell": {"a": 4.31, "c": 3.033}, "sites": [["Ti", "1a", 0, 0, 0], ["Nb", "1c", 0.5, 0.5, 0], ["Fe", "2e", 0, 0.5, 0.5]], "relaxed_in": "r²SCAN", "starting_structure": "a calculated one from the Alexandria database"}, "ground_state": {"method": "r²SCAN", "program": "our DFT code", "energy_above_hull_meV_per_atom": 88, "magnetic_order": "ferrimagnetic"}, "notes_on_the_results": {"notes": ["The remaining notes are on the crystal's structure and ground state.", "Another structure of this formula, one built by analogy in space group Fm-3m, lies 6 meV per atom below the crystal."]}, "run_times": {"this_property": ["Our DFT code, r²SCAN single point with Bader charges (4 atoms, 3,744 k-points, spin-polarised): 2.2 min on 4 vCPUs (Intel Xeon)."]}}